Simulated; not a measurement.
{"formula": "Sr3YNi2O8", "space_group": "Amm2", "property": "magnetic moments under pressure", "method": {"name": "r²SCAN+U (U = 2.4 eV on Ni), from cells of slightly less and more volume with the shape and atoms relaxed, at 0 K", "program": "dft", "known_error": "In our tests of r²SCAN on three strongly magnetic metals, the net moment's fall with pressure was within 12% of the measured one in two of them, but three times too small in YFe₂, and in 29 crystals whose d ln m/d ln V was 1 or more, another meta-GGA found no magnetic order in half, and typically differed by a factor of two in the rest."}, "notes": ["The remaining notes are on the crystal's structure and ground state.", "r²SCAN+U can choose the wrong magnetic order, or give one to a crystal that really has none."], "caution": "Some of these results are doubtful; see the notes after them.", "structure": {"cell": {"a": 5.362, "b": 5.36, "c": 12.085}, "sites": [["Sr", "2a", 0, 0, 0], ["Sr", "2a", 0, 0, 0.2842], ["Sr", "2b", 0.5, 0, 0.4955], ["Y", "2b", 0.5, 0, 0.7731], ["Ni", "2a", 0, 0, 0.6404], ["Ni", "2b", 0.5, 0, 0.1372], ["O", "2a", 0, 0, 0.4842], ["O", "2a", 0, 0, 0.7999], ["O", "2b", 0.5, 0, 0.2958], ["O", "2b", 0.5, 0, 0.9656], ["O", "8f", 0.2596, 0.2401, 0.6472]], "relaxed_in": "r²SCAN+U (U = 2.4 eV on Ni)", "starting_structure": "a guess, made by putting other elements into another crystal's structure, and relaxing or resizing it with learned potentials"}, "values": {"log_moment_slope_with_log_volume": 2.4, "hydrostatic_bulk_modulus_GPa": 138}, "ground_state": {"method": "r²SCAN+U", "program": "dft", "energy_above_hull_meV_per_atom": 31, "magnetic_order": "ferromagnetic", "kind_of_order_is_decided_in_this_method": false}, "notes_on_the_results": {"notes": ["With 2% less and more volume (steps of 0.02 in ln V), and the shape and atoms relaxed, in the same magnetic order, the pressure changes by +2.90 and −2.63 GPa, which is a bulk modulus of 138 GPa. Each 1% of volume changes a by 0.35%, b by 0.34% and c by 0.31%.", "The integral of the spin density's size, which is 0.20 μB per atom, changes by −4.70% when squeezed and by +4.90% when stretched, so d ln m/d ln V is 2.40. The net moment doesn't change.", "Its elastic constants didn't settle whether the structure is mechanically stable, and these results are for it with its symmetry kept.", "The remaining notes are on the crystal's structure and ground state.", "The magnetic order is undecided, since the lowest states are too close to rank with confidence.", "The crystal comes out as a metal with its U, which suits insulators: a U favours moments, and an order of charges or orbitals that would open a gap can be missed."]}, "run_times": {"this_property": ["r²SCAN+U relaxation in a fixed cell, 6 runs (14 atoms, 480 k-points, spin-polarised): from 42 s (4 steps) to 1.8 min (2 steps) on 16 vCPUs, summing to 8.4 min."]}}